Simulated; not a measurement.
{"formula": "LiZnP", "space_group": "F-43m", "property": "relaxed structure and ground state", "method": {"name": "r²SCAN", "program": "VASP 6.6.1", "in_general": "The crystal is relaxed with density functional theory in VASP, a plane-wave PAW code, using r²SCAN, a meta-GGA functional, with spin. DFT starts from a learned potential's guess (PET-MAD or PET-OMat) where that lies near the starting structure, and from the starting structure too where the guess goes far. A few collinear magnetic orders are tried wherever a moment survives, and the relaxation keeps the starting symmetry unless such an order lowers it. All this is at 0 K, for perfectly ordered crystals, without zero-point energy, spin–orbit coupling, a Hubbard U or long-range dispersion forces. VASP gives the energies, forces and stresses, and our own optimiser moves the atoms and the cell, with the stress corrected for the finite cutoff."}, "values": {"volume_Å3_per_atom": 15.5, "density_g_per_cm3": 3.69, "formation_energy_eV_per_atom": -0.656, "cohesive_energy_eV_per_atom": 2.8, "band_gap_eV": 1.59, "least_direct_gap_eV": 2.14, "magnetic_order": "none"}, "structure": {"cell": {"a": 5.708}, "sites": [["Li", "4a", 0, 0, 0], ["Zn", "4b", 0.5, 0.5, 0.5], ["P", "4c", 0.25, 0.25, 0.25]], "relaxed_in": "r²SCAN", "starting_structure": "a measured one from the Crystallography Open Database", "before_relaxation": {"space_group": "F-43m", "cell": {"a": 5.779}, "sites": [["Li", "4a", 0, 0, 0], ["Zn", "4b", 0.5, 0.5, 0.5], ["P", "4c", 0.25, 0.25, 0.25]]}}, "measured": ["Measured at an unlisted temperature: a = 5.779 Å (Monatshefte für Chemie 80, 734, 1949; COD 1538772). The relaxed volume is 3.6% smaller."], "notes_on_the_results": {"notes": ["Relaxed LiZnP: space group F-43m, 3 atoms in the primitive cell, 15.50 Å³ per atom, 3.69 g/cm³", "Neighbours: Li has 4 P at 2.47 Å and 6 Zn at 2.85 Å [LiP₄ tetrahedron]. Zn has 4 P at 2.47 Å and 6 Li at 2.85 Å [ZnP₄ tetrahedron]. P has 4 Li at 2.47 Å and 4 Zn at 2.47 Å [PLi₄Zn₄ cube].", "Formation energy: −0.656 eV per atom, from bcc Li (space group Im-3m), hcp Zn (space group P6_3/mmc) and black P (space group Cmce; measured enthalpies start from red P or else from white P, which lies higher).", "Magnetism: no moments survive from a start with parallel spins.", "Band gap (r²SCAN): 1.59 eV, indirect, from Γ to X. The least direct gap is 2.14 eV, at Γ."]}, "run_times": {"this_calculation": ["VASP, r²SCAN single point, 2 runs (3 atoms): 25 s (5×5×5 k-mesh, spin-polarised, light settings) and 29 s (432 k-points) on 4 vCPUs (AMD EPYC).", "The learned potential PET-OMat, finite-difference Hessian to precondition DFT's relaxation (3 atoms): 10 s on 4 vCPUs (AMD EPYC).", "VASP, r²SCAN relaxation (3 atoms, 5×5×5 k-mesh, 3 steps): 78 s on 4 vCPUs (AMD EPYC).", "VASP, r²SCAN single point with band energies (3 atoms, 6×6×6 k-mesh, bands at 56 k-points): 67 s on 4 vCPUs (AMD EPYC).", "Together these used 14 vCPU-minutes."]}}